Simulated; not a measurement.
{"what": "Modifying a surface, as before an etch: added HF, on a rearranged form of hydroxylated hexagonal La₂O₃(0001), with OH", "coverage": "4 HF molecules in the cell, which is 3.3 per nm², or 4/9 for each (1×1) cell of the unreconstructed face", "series": "The coverage changes, through 1, 2, 4, 6 and 8 in the cell.", "method": "Plane-wave PAW DFT in our DFT code, with a smooth cutoff centred on 570 eV, a Γ-centred 2×2 mesh, a dipole correction, and Gaussian smearing of 0.02 eV, extrapolated to zero. Slabs and gases were relaxed in r²SCAN+rVV10. RPBE, rev-vdW-DF2 and HSE06 are single points on the r²SCAN+rVV10 structures and lattice, and of those only rev-vdW-DF2 has dispersion. The cell keeps the untreated lattice, so a modified layer can be strained. Energies have no zero-point, thermal or spin–orbit terms, and none is a barrier. Each slab's energy had a search for lower electronic states, spin-polarised ones included (a lighter one in HSE06). Each gas is the lowest of a few shapes, in each functional's own lowest spin, which needn't be the measured ground state.", "starting_surface": "La₃₆H₁₂O₆₀, over 120.3 Å². The slab was cut from the bulk crystal, with 2 layers of five planes, of which the lowest is held. Water was split on it, at places that were sought with the learned potential PET-MAD and ranked in r²SCAN+rVV10. Its top layer is an oxyhydroxide, with one OH in twelve buried. Its back is bare and relaxed. The ending has many forms. This is the lowest that a search found in this cell, and an adsorbate may bring about a lower one. All that, and any count in its name, describes the surface as it was first made. A further search with nothing added, on learned potentials and then in DFT, found a rearranged form, which is the start here. Its energy against the first, in eV a cell, is -0.18 in r²SCAN+rVV10, +0.01 in RPBE and -0.14 in rev-vdW-DF2. Back bonds broken: none. New ones: none. A real surface needn't have this form.", "search": "Basin hopping with short anneals, on the learned potentials PET-MAD-XS and PET-MAD-S (1.6), which have no spin, tried 8,315 structures, with the added atoms on the surface, in its bonds and beneath it. From the lowest, 200 more were tried on another learned potential. The lowest from a search that began on the surface as it was first made was a start and a candidate too. The lowest structures at a neighbouring coverage (after a further search) and with other added elements were also tried here, first on a learned potential. The structure shown was missed by this coverage's own search, and found by a further search from a neighbouring coverage's lowest. The surface's own atoms could move, but none was added or lost. A structure didn't count if a molecule had come off (but for a hydride that hydrogen bonds hold), if two like added atoms had bonded, if one lay among the held atoms, or if it stood over 6 Å above the starting top. DFT calculated 28 of them and relaxed 22, with PET-MAD-S choosing the optimiser's steps. The lowest in this cell needn't be the real surface's form, nor one that it can reach.", "known_errors": "This surface's values haven't been checked against measurements. On elemental metals, r²SCAN+rVV10 overbound 14 measured adatoms by a mean 12% of their bonds (0.41 eV), and RPBE erred by 5%. Against nine measured enthalpies of reactions among main-group gases, the bare electronic energies were off by a mean 2% (0.16 eV) in r²SCAN+rVV10, 8% in RPBE, 5% in rev-vdW-DF2 and 2% in HSE06. Against four of tungsten's fluorides, which also lack spin–orbit coupling, r²SCAN+rVV10 overbound by a mean 7% (0.9 eV). Removal energies haven't been checked against measurements, and aren't etch rates. They can jump by several eV between coverages, with how well the hole heals. Of about 1,600 whose remaining atoms another calculation also reached, a fifth were over 10% lower with the rest in its lowest known form. RPBE's removal energies can be far below the others'. In one test each on Si, TiN and HfO₂, relaxing the slabs in RPBE at its own volume raised them by 1, 5 and 19% (up to 0.65 eV), which closed under a fifth of that difference. A second search, twice as hard and from another seed, ended over 0.05 eV a cell above or below the first in 3 of 78 plain overlayers, and in 33 of 76 rebuilt layers. Those 33 differed by a median 3% of the mean reaction energy (0.04 eV), and four by over 10%. On the same structures and one k-point, VASP differed from our DFT code by a mean 0.7% in both 173 reaction energies (0.01 eV) and 100 removal energies (0.03 eV). Lower structures can still have been missed. A rebuilt layer's shift of levels depends on the structure that its search ended in, which all the methods share. In 76 such layers a second search moved it by a mean 22% (0.24 eV) in r²SCAN+rVV10, and by up to 2 eV, with a change of sign. It moved 78 plain overlayers' shifts by a mean 4%, and seven of those by 0.05 to 0.5 eV.", "lowest_structure_in_r²SCAN+rVV10": "Back bonds broken in the cell: 11 (1 of them to the starting surface's bridging OH, NHₓ or F). Added atoms that lie beneath a neighbour, other than H on N, O or a halogen: 3. Still whole: 0 of the 4 HF. New bonds among the surface's own atoms: 11 La–O. These changes count from a shifted, turned or mirrored copy of the starting surface, which is nearer to this structure.", "reaction_energies_eV (negative is downhill)": [{"reaction": "HF(g) → HF(surface, split or whole)", "mean_from_the_starting_surface": {"r²SCAN+rVV10": -2.26, "RPBE": -1.51, "rev-vdW-DF2": -2.01, "HSE06": -1.9}, "methods_on_its_sign": "they agree", "mean_from_2_to_4_in_the_cell": {"r²SCAN+rVV10": -2.4, "RPBE": -1.46, "rev-vdW-DF2": -2.11, "HSE06": -1.98}}], "taking_off_an_atom": {"about": "The energy to take one atom of the surface into the gas, alone or with ligands from within 5 Å. PET-MAD-S ranked up to 12 unlike atoms that have enough within that reach, mostly with only their own and the nearest others, and DFT relaxed what the easiest of those left behind. That had no further search, so each value is an upper bound on its reaction's energy in this cell. A lone atom was taken from a modified site. Bonds and moves are net changes, since a like atom can drop into the hole. Only these products were tried.", "from_this_surface": [{"leaves_as": "LaF₃(g)", "its_unpaired_electrons_in_r²SCAN+rVV10": 0, "energy_eV": {"r²SCAN+rVV10": 6.46, "RPBE": 2.92, "rev-vdW-DF2": 5.55, "HSE06": 4.7}, "methods_on_the_sign": "they agree", "bonds_cut": {"La–O": 6, "La–F": 6}, "net_bonds_gained_by_the_rest": {"La–F": 1, "La–O": -1}, "its_ligands": "It had 3 of its 3 ligands already.", "atoms_tried": 5, "largest_move_of_the_rest_Å": 1.76}, {"leaves_as": "H₂O(g)", "its_unpaired_electrons_in_r²SCAN+rVV10": 0, "energy_eV": {"r²SCAN+rVV10": 1.54, "RPBE": 0.88, "rev-vdW-DF2": 1.37, "HSE06": 1.36}, "methods_on_the_sign": "they agree", "bonds_cut": {"La–O": 3, "O–H": 1}, "net_bonds_gained_by_the_rest": {"La–F": 2}, "its_ligands": "It had 1 of its 2 ligands, and took 1 from other atoms.", "atoms_tried": 12, "largest_move_of_the_rest_Å": 2.61}]}, "the_modified_layer": {"about": "All in r²SCAN+rVV10, as means over each group. For the surface's own atoms, two numbers are the values before and after the modification. Bonds are judged by distance. A back bond joins two of the starting surface's atoms, other than H and terminal groups, and counts as broken once it's 25% longer or another atom has gone into it. ICOHP (more negative for a stronger covalent bond, and not a bond energy) and the bond order ICOBI come from our DFT code's own, still provisional projection, and compare only between bonds of the same elements. Bader's charges are left out where their basins are in doubt. Löwdin's depend on the projection, and show only trends. An H on an anion can lie near enough to La to count as bonded to it, here and in the removals, which is only a contact.", "added_atoms": [{"atoms": "3 F, bonded to 3 La, with at least one of those over 0.6 Å above it", "height_over_those_Å": -0.62, "Bader_charge_e": -0.82, "Löwdin_charge_e": -0.45, "F–La": {"length_Å": 2.512, "range_Å": [2.43, 2.65], "ICOHP_eV": -2.43, "ICOBI": 0.27}}, {"atoms": "1 F, bonded to 1 La", "height_over_those_Å": 2.29, "Bader_charge_e": -0.81, "Löwdin_charge_e": -0.56, "F–La": {"length_Å": 2.287, "ICOHP_eV": -4.53, "ICOBI": 0.56}}, {"atoms": "4 H, bonded to 1 La and 1 O", "height_over_those_Å": 1.31, "Bader_charge_e": 0.58, "Löwdin_charge_e": 0.35, "H–La": {"length_Å": 2.699, "ICOHP_eV": -0.22, "ICOBI": 0.01}, "H–O": {"length_Å": 0.986, "ICOHP_eV": -9.48, "ICOBI": 0.71}}], "lowest_and_highest_added_atom_over_the_starting_top_Å": [-3.62, 0.35], "mean_distance_to_the_nearest_like_added_atom_Å": {"H": 3.88, "F": 4.49}, "the_surface's_atoms": [{"atoms": "7 La, bonded to 1 F of the added atoms", "rise_Å": 0.57, "Bader_charge_e": [2.15, 2.17], "change_of_Löwdin_charge_e": 0.05, "back_bonds_an_atom": {"before": 7.0, "kept": 6.0, "broken": 1.0, "new": {"O": 0.3}}, "kept_back_bonds": {"to": "O", "length_Å": [2.53, 2.573], "ICOHP_eV": [-2.98, -2.92], "ICOBI": [0.411, 0.426]}}, {"atoms": "1 La, bonded to 3 F of the added atoms", "rise_Å": 0.03, "Bader_charge_e": [2.1, 2.28], "change_of_Löwdin_charge_e": 0.21, "back_bonds_an_atom": {"before": 6.0, "kept": 4.0, "broken": 2.0, "new": {"O": 2.0}}, "kept_back_bonds": {"to": "O", "length_Å": [2.518, 2.615], "ICOHP_eV": [-3.03, -2.39], "ICOBI": [0.435, 0.339]}}, {"atoms": "4 La, bonded to 1 H of the added atoms", "rise_Å": -0.01, "Bader_charge_e": [2.08, 2.13], "change_of_Löwdin_charge_e": 0.05, "back_bonds_an_atom": {"before": 6.0, "kept": 5.8, "broken": 0.2, "new": {"O": 1.5}}, "kept_back_bonds": {"to": "O", "length_Å": [2.422, 2.487], "ICOHP_eV": [-3.67, -3.23], "ICOBI": [0.505, 0.445]}}, {"atoms": "4 O, bonded to 1 H of the added atoms", "rise_Å": -0.25, "Bader_charge_e": [-1.4, -1.36], "change_of_Löwdin_charge_e": 0.0, "back_bonds_an_atom": {"before": 4.5, "kept": 3.2, "broken": 1.2, "new": {"La": 0.5}}, "kept_back_bonds": {"to": "La", "length_Å": [2.621, 2.724], "ICOHP_eV": [-2.57, -1.88], "ICOBI": [0.385, 0.254]}}], "broken_back_bonds_in_the_cell": 11}, "levels_eV": {"about": "The edges are the highest filled and lowest empty levels on the mesh, from the vacuum over the top face. The whole slab's are often states of its untreated back, so the upper half's take only levels with a third or more of their weight above about the starting slab's middle, and can jump by 1 eV or more as a level crosses that share. They are a thin slab's, which may be surface states, and aren't the bulk's ionisation energy or electron affinity.", "edges": {"r²SCAN+rVV10": {"before": {"whole_slab": [-4.64, -0.8], "upper_half": [-4.64, -0.8]}, "after": {"whole_slab": [-5.09, -0.99], "upper_half": [-5.5, -0.99]}}, "HSE06": {"before": {"whole_slab": [-5.26, -0.8], "upper_half": [-5.26, -0.8]}, "after": {"whole_slab": [-5.71, -0.99], "upper_half": [-6.14, -0.99]}}}, "rise_of_the_vacuum_level_over_the_held_atoms'_potential": {"r²SCAN+rVV10": 0.31, "RPBE": 0.31, "rev-vdW-DF2": 0.32, "HSE06": 0.31}}, "other_structures": {"others_that_r²SCAN+rVV10_relaxed_to_within_0.01_to_0.2_eV_a_cell": 5, "some_with_other_sites_or_bonds (which needn't be the next lowest)": [{"r²SCAN+rVV10_energy_above_this_one_eV_a_cell": 0.16, "added_atoms": "4 H bonded to 1 La and 1 O; 2 F bonded to 3 La, with at least one of those over 0.6 Å above it; 1 F bonded to 1 La; 1 F bonded to 3 La. Broken bonds of the surface's own: 8. New ones: 9."}, {"r²SCAN+rVV10_energy_above_this_one_eV_a_cell": 0.54, "added_atoms": "2 F bonded to 2 La; 2 H bonded to 1 La and 1 O; 2 H bonded to 1 O; 1 F bonded to 3 La; 1 F bonded to 3 La, with at least one of those over 0.6 Å above it. Broken bonds of the surface's own: 7. New ones: 5."}, {"r²SCAN+rVV10_energy_above_this_one_eV_a_cell": 0.81, "added_atoms": "4 H bonded to 1 O; 1 F bonded to 2 La; 1 F bonded to 3 La; 1 F bonded to 3 La, with at least one of those over 0.6 Å above it; 1 F bonded to 4 La, with at least one of those over 0.6 Å above it. Broken bonds of the surface's own: 9. New ones: 8."}]}, "structure": {"about": "Relaxed in r²SCAN+rVV10, in Cartesian Å, and without its 45 deepest atoms.", "cell": [[11.786, 0.0, 0.0], [-5.893, 10.207, 0.0], [0.0, 0.0, 32.0]], "added": ["F 3.92 4.43 14.64", "F 4.20 8.91 11.66", "F 7.57 2.10 11.65", "F 0.00 2.59 11.64", "H 5.60 2.96 10.72", "H 4.41 6.75 10.70", "H -1.73 3.84 10.66", "H -5.62 9.77 10.66"], "others": ["H 3.53 6.48 14.33", "H 5.82 3.88 14.32", "H -2.62 9.81 14.30", "H 2.43 3.18 14.28", "H 2.65 9.77 14.16", "H 9.12 3.06 14.14", "H 0.09 0.86 14.10", "O 6.30 3.51 13.56", "O 1.83 2.98 13.54", "O 3.66 7.01 13.53", "O -2.24 10.02 13.44", "O 2.23 10.13 13.38", "O 9.64 3.22 13.35", "O 0.00 0.27 13.35", "O -0.02 7.03 13.16", "O -3.68 6.70 13.15", "La 5.83 1.07 12.98", "La 0.00 4.70 12.95", "La 6.07 7.86 12.92", "La 3.94 4.53 12.35", "La -1.93 7.81 12.03", "La 1.82 7.81 12.01", "La 7.83 4.72 12.00", "La 2.06 1.13 11.89", "La 9.83 1.12 11.89", "O 4.25 2.20 11.78", "O 5.72 5.95 11.66", "O 1.80 5.35 11.65", "O 0.02 9.57 11.46", "O -1.60 5.37 11.38", "O -4.36 8.93 11.38", "H 1.79 3.85 10.71", "H 1.43 10.19 10.68", "H 4.53 0.00 10.65", "H -4.22 7.35 10.62", "H -0.26 6.26 10.61", "O -0.15 0.28 10.13", "O 2.24 10.19 10.12", "O 9.67 3.12 10.11", "O 0.06 7.00 10.05", "O -2.15 10.20 10.05", "O 2.05 3.16 10.04", "O -3.79 6.68 10.04", "O 5.97 3.52 10.00", "O 3.73 6.85 9.99", "La 5.88 5.67 8.74", "La 1.97 5.67 8.72", "La 3.93 2.27 8.70", "La -3.91 9.08 8.69", "La 0.00 9.06 8.69", "La 3.93 9.06 8.69", "La -1.98 5.67 8.68", "La 7.84 2.25 8.68", "La -0.01 2.28 8.67", "O -0.01 4.55 8.07", "O 5.91 7.94 8.07", "O 5.89 1.11 8.05", "O 3.92 4.54 8.03", "O 7.85 4.54 8.03", "O -1.96 7.94 8.02", "O 1.96 1.12 8.02", "O 1.95 7.94 8.02", "O 9.81 1.13 7.99"]}, "run_times": ["r²SCAN+rVV10 relaxation of the starting surface in our DFT code, with other functionals' single points, 2 runs (108 atoms): 783 to 1,994 s each on 16 vCPUs (AMD EPYC, Intel Xeon).", "r²SCAN+rVV10 relaxations of a gas in our DFT code, with other functionals' single points, 3 runs (2 to 4 atoms): 230 to 1,851 s each on 8 vCPUs (AMD EPYC, Intel Xeon).", "relaxations with the treatment undone, on the learned potential PET-MAD-S (1.6): 36 s on 16 vCPUs (AMD EPYC 9755).", "HSE06 single points in our DFT code, from r²SCAN+rVV10's states (108 atoms): 1,208 s on 32 vCPUs (Intel Xeon).", "basin hopping on the learned potentials PET-MAD-XS and PET-MAD-S (1.6), 6 runs (116 atoms): 1,511 to 3,088 s each on 16 vCPUs (AMD EPYC, Intel Xeon).", "random changes to structures, with no calculation: 8 s on 4 vCPUs (AMD EPYC).", "relaxations with a learned potential, and not DFT, 6 runs (116 atoms): 2 to 54 s each on one shared H100.", "r²SCAN+rVV10 relaxations of a coverage's candidates in our DFT code, with other functionals' single points, 3 runs (116 atoms): 1,277 to 12,673 s each on 16 vCPUs (AMD EPYC, AMD EPYC 9755, Intel Xeon 6975P-C).", "r²SCAN+rVV10 relaxations of the surfaces that products leave behind, in our DFT code, with other functionals' single points (112 atoms): 5,151 s on 16 vCPUs (Intel Xeon 6975P-C).", "HSE06 single points in our DFT code, from r²SCAN+rVV10's states (116 atoms): 109 s on one H100."]}